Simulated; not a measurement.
{"formula": "C14H8Cu2N6O", "space_group": "C2/c", "property": "point defect", "of": {"defect": "C vacancy", "site": ["C", "8f", 0.0482, 0.289, 0.4387]}, "method": {"name": "HSE06 supercell at one k-point, with the atoms held where r²SCAN+rVV10 left them after a search in PBEsol, and corrected for its size", "program": "VASP 6.6.1, with our DFT code for the band gap and the permittivities, and pydefect 0.10.1 for the correction"}, "notes": ["Only the nearest neighbours are listed, so longer bonds may be left out.", "The remaining notes are on the crystal's structure and ground state.", "r²SCAN+rVV10 puts Cu's and Ag's filled d levels too high, so such a compound's gap is typically 0.6 to 1.1 eV too narrow, and can close."], "caution": "Some of these results are doubtful; see the notes after them.", "values": {"host_band_gap_eV": 1.84, "stable_charges": [0, -1], "further_charges_may_be_stable": true, "transition_levels": [{"charges": "0/-1", "above_valence_band_eV": 0.49, "below_conduction_band_eV": 1.36}]}, "structure": {"cell": {"a": 9.617, "b": 15.542, "c": 9.269, "beta": 108.59}, "sites": [["Cu", "8f", 0.2116, 0.0508, 0.1653], ["C", "8f", 0.0065, 0.2029, 0.4224], ["C", "8f", 0.0482, 0.289, 0.4387], ["C", "8f", 0.0583, 0.3527, 0.1047], ["C", "8f", 0.1155, 0.2908, 0.7831], ["C", "8f", 0.2055, 0.004, 0.4858], ["C", "8f", 0.2043, 0.3282, 0.1619], ["C", "8f", 0.2361, 0.2408, 0.1701], ["O", "4e", 0, 0.7636, 0.25], ["N", "8f", 0.0754, 0.3713, 0.7713], ["N", "8f", 0.1337, 0.1781, 0.1306], ["N", "8f", 0.2067, 0.026, 0.3654], ["H", "8f", 0.0287, 0.4203, 0.0939], ["H", "8f", 0.0862, 0.1511, 0.4526], ["H", "8f", 0.163, 0.3066, 0.4843], ["H", "8f", 0.209, 0.1244, 0.8036]], "relaxed_in": "r²SCAN+rVV10", "starting_structure": "a measured one from the Crystallography Open Database"}, "ground_state": {"method": "r²SCAN+rVV10", "program": "our DFT code", "energy_above_hull_meV_per_atom": 292, "magnetic_order": "none"}, "notes_on_the_results": {"notes": ["Charges from +2 to −2 were calculated, in a supercell of 124 atoms whose images lie 9.6 Å apart. There, at one mean-value k-point, away from Γ, VASP relaxed ten defect structures with PBEsol, and then, with r²SCAN+rVV10, the best at each charge that the defect held. A relaxation stops, often at its first step in the second functional, once it is predicted to gain under 4 meV more in the first or 8 meV in the second, and that gain is counted. One that runs out of steps may have up to 50 meV left. The size correction (after Kumagai and Oba) uses a static permittivity of 3.7 to 4.9 by axis. Of two sites it is on the one that is lowest at a charge of 0, by 1.29 eV in PBEsol. Its other charges were started only there, and on another site its levels may differ. Of the seven sites that C has, only three were calculated.", "VASP then ran HSE06 on two of the defect's structures and on the perfect cell, with the atoms held. Those are the states that were stable in r²SCAN or might become so, and the hybrid hasn't tested any other charge. The valence-band top is the perfect cell's highest level, moved by r²SCAN's step from its k-point to the true top, and the gap of 1.8 eV is HSE06's by our DFT code.", "As the Fermi level rises through the gap, the defect's charge seems to go from 0 to −1. (0/−1) lies 0.49 eV above the valence-band top and 1.36 eV below the conduction-band bottom. No positive state was found to be stable in the gap.", "Counting from the valence-band top, the study from r²SCAN+rVV10's energies, in the same gap, has (0/−1) at 0.52 eV.", "At a charge of 0, one H atom nearby moves 1.2 Å, into the empty site, and then has 1 C at 1.09 Å, while one other H atom moves 0.8 Å away from the site. At a charge of −1, with one unpaired electron and 46% of the atoms' spin on one N and one C, one H atom nearby moves 1.3 Å, and then has 1 C at 1.11 Å, while one other H atom moves 1.3 Å towards the site, and 4 atoms have between them formed 1 C–H bond of 1.11 Å and 1 C–C bond of 1.41 Å.", "At a charge of 0, HSE06 leaves a force of 0.9 eV/Å, net of any in the perfect cell, on an atom, so that state might gain up to some tenths of an eV by relaxing.", "It didn't settle on every site, so a lower one may have been missed.", "The study in r²SCAN has these doubts, which the hybrid hasn't tested. A separate search, for the crystal's neutral vacancies, which our DFT code relaxed from a learned potential's guesses, found this defect lower, with a formation energy at the valence-band top of 0.47 eV at a charge of 0, though perhaps on another site. So a stable charge or a level may be missing or wrong here.", "The remaining notes are on the crystal's structure and ground state.", "Its volume ends 5% smaller than in the measured structure from which it began. The calculation leaves out thermal and zero-point expansion."], "on_the_method": {"known_error": "This sort of defect wasn't checked systematically, but donors' levels deeper than 0.1 eV were 0.3 eV from measured ones on average, and anion vacancies' 0.5 eV."}}, "run_times": {"this_property": ["Our DFT code, r²SCAN single point, 2 runs (62 atoms): 11 s (18 k-points) and 20 s (4×4×4 k-mesh) on 16 vCPUs (AMD EPYC).", "Our DFT code, r²SCAN single point with band energies, 4 runs (62 atoms): from 13 s (30 k-points, bands at 4 k-points) to 33 s (32 k-points, bands at 78 k-points) on 16 vCPUs (AMD EPYC), summing to 87 s.", "Our DFT code, HSE06 single point with band energies (62 atoms, 3×3×3 k-mesh, bands at 4 k-points): 6.1 min on 32 vCPUs (Intel Xeon).", "Our DFT code, r²SCAN DFPT Γ-point phonons, permittivity and Born charges with their ground state (62 atoms, 32 k-points, further k-points of its own for the field's response): 7.9 min on 16 vCPUs (Intel Xeon).", "pydefect, finite-size charge corrections, 11 runs: 2 to 4 s each on 4 vCPUs, summing to 28 s.", "Its runs, timed or not, include those on the perfect crystal, and the semilocal search for the defect's structures."]}}